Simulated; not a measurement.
{"material": "TiCu on CdS(0001)", "family": "metallic compounds on III–V and II–VI semiconductors", "design": {"semiconductor": "CdS", "face": "(0001)", "contact": "TiCu"}, "name": "TiCu on CdS(0001)", "semiconductor": "CdS", "semiconductor_face": "(0001)", "contact": "TiCu", "contact_structure": "relaxed from COD 1524654", "contact_space_group": "P4/nmm", "spin": "none, so any magnetic order is left out", "terminating_element": null, "segregated_element": null, "method": "Periodic cells of alternating semiconductor and contact, each with two interfaces and its own orientation of the contact, which takes the strain. The learned potential PET-MAD chose each cell's endings and arrangement. Our DFT code then relaxed all but the semiconductor's middle in r²SCAN (PAW, 480 eV). A barrier joins r²SCAN's Fermi level to the bulk's HSE06 band edges through the electrostatic potential in that middle, with spin–orbit coupling in the valence edge. It is the named face's, and the interface energy is the mean of that face's and the opposite one's. The interface energy is against the bulk semiconductor and the strained contact, whose strain energy is the learned potential's, at the chemical potentials given, which are in the middle of any range that is left free, and against the pure element for any added atoms. That with no reservoir has each cell at the potentials that favour it least, of those that the two crystals allow. A relaxation has settled once its forces are under 0.12 eV/Å and the next step promises under 0.03 eV, or once they are under 0.35 eV/Å and two steps have gained under 0.03 eV.", "check_against_measurements": {"summary": "This method failed its comparison with measurements on such contacts. Against 47 published barriers of cleanly laid contacts on III–V crystals, nearly all pure metals and two on an antimony-covered face, it was 0.30 eV off (root mean square), and 0.19 eV too low on average. The difference between two contacts on one crystal was 0.22 eV off, which is worse than the 0.17 eV of predicting none, though the difference between two semiconductors under one metal did beat that. These compounds, the ordered alloys and interface energies are unchecked. So these values are this method's, and aren't known to be a real contact's.", "properties": {}}, "notes": ["on this polar face the barrier is rough, as the potential's slope in the semiconductor's middle is followed in a straight line to the face", "every interface is clean and at 0 K; the search lets the outer 3 to 4 Å of each crystal mix, which for a reactive metal can take up most or all of the contact, as that may be only 11 Å thick", "the search is short and can miss the lowest arrangement, and the barriers have no image lowering or band bending", "the k-mesh is shifted to leave out the zone's centre, so states at a band's very edge aren't sampled; a negative barrier means that the Fermi level lies in the band, and its size is rough", "VASP supplied the band edges' small steps from the k-mesh to the true extrema, and the spin–orbit shift", "the search could add or remove outer atoms, so the element that meets the contact needn't be the one that usually ends this face", "the comparison with measurements above has no II–VI crystal; in a separate one, electron barriers on ZnS, ZnTe and CdTe were nearly 0.4 eV too low"], "caution": "Some of these results are doubtful; see the notes after them.", "electron_barrier_eV": -0.22, "hole_barrier_eV": 2.38, "hse06_band_gap_eV": 2.16, "interface_energy_J_per_m2": -1.27, "interface_energy_with_no_reservoir_J_per_m2": -0.34, "values_are": "means over the cells", "cells_without_a_result": 0, "barrier_standard_error_eV": 0.1, "barrier_standard_error_is": "from the 0.14 eV by which such a contact's cells usually scatter", "chemical_potentials_against_the_elements_eV": {"Cd": -0.81, "S": -0.81, "Ti": -0.15, "Cu": -0.15}, "cells": [{"contact_face": "(001)", "contact_strains_percent": [4.8, -4.9], "area_angstrom2": 105.4, "formula": "Cd49Cu44S59Ti66", "electron_barrier_eV": -0.22, "hole_barrier_eV": 2.38, "interface_energy_J_per_m2": -1.23, "rough_electron_barrier_at_the_opposite_face_eV": 0.58, "depth_of_the_deepest_atom_whose_bonding_differs_from_the_bulks_angstrom": 4.2, "k_mesh": [4, 2, 1], "largest_force_eV_per_angstrom": 0.094, "relaxation_settled": true, "thickest_mixed_layer_angstrom": 0.0, "contact_atoms": 110, "contact_atoms_over_3.6_angstrom_from_the_semiconductors": 71, "structure_from_the_learned_potential": {"lattice_angstrom": [[0.0, 7.223, 0.0], [-14.596, -3.612, 0.0], [-2.178, 1.225, 40.59]], "species": ["Cu", "Cu", "Cu", "Cu", "Cu", "Cu", "Cu", "Cu", "Cu", "Cu", "Cu", "Ti", "Ti", "Ti", "Ti", "Ti", "Ti", "Ti", "Ti", "Ti", "Ti", "Ti", "Ti", "Ti", "Ti", "Ti", "Ti", "Ti", "Ti", "Ti", "Ti", "Ti", "Ti", "S", "S", "S", "S", "S", "S", "S", "S", "S", "Cd", "Cd", "Cd", "Cd", "Cd", "Cd", "Cd", "S", "S", "S", "S", "S", "S", "S", "Cd", "Cd", "Cd", "Cd", "Cd", "Cd", "Cd", "S", "S", "S", "S", "S", "S", "S", "Cd", "Cd", "Cd", "Cd", "Cd", "Cd", "Cd", "S", "S", "S", "S", "S", "S", "S", "Cd", "Cd", "Cd", "Cd", "Cd", "Cd", "Cd", "S", "S", "S", "S", "S", "S", "S", "Cd", "Cd", "Cd", "Cd", "Cd", "Cd", "Cd", "S", "S", "S", "S", "S", "S", "S", "Cd", "Cd", "Cd", "Cd", "Cd", "Cd", "Cd", "S", "S", "S", "S", "S", "S", "S", "Cd", "Cd", "Cd", "Cd", "Cd", "Cd", "Cd", "S", "S", "S", "S", "S", "S", "S", "S", "Ti", "Ti", "Ti", "Ti", "Ti", "Ti", "Ti", "Ti", "Ti", "Ti", "Ti", "Ti", "Ti", "Ti", "Ti", "Ti", "Ti", "Ti", "Ti", "Ti", "Ti", "Ti", "Cu", "Cu", "Cu", "Cu", "Cu", "Cu", "Cu", "Cu", "Cu", "Cu", "Cu", "Cu", "Cu", "Cu", "Cu", "Cu", "Cu", "Cu", "Cu", "Cu", "Cu", "Cu", "Ti", "Ti", "Ti", "Ti", "Ti", "Ti", "Ti", "Ti", "Ti", "Ti", "Ti", "Ti", "Ti", "Ti", "Ti", "Ti", "Ti", "Ti", "Ti", "Ti", "Ti", "Ti", "Cu", "Cu", "Cu", "Cu", "Cu", "Cu", "Cu", "Cu", "Cu", "Cu", "Cu"], "cartesian_positions_angstrom": [[-1.086, 2.296, -18.085], [-14.348, 2.926, -18.062], [-13.02, 0.038, -18.055], [-11.655, 4.288, -18.041], [-2.414, 5.284, -18.042], [-3.716, 0.988, -18.028], [-5.052, 3.98, -18.001], [-10.326, 1.348, -17.997], [-9.008, -1.601, -17.978], [-6.357, -0.286, -17.968], [-7.671, 2.671, -17.962], [-13.687, -2.125, -16.728], [-3.049, 3.124, -16.67], [-0.439, 4.415, -16.653], [-12.34, 2.157, -16.643], [-1.724, 0.178, -16.638], [-11.03, -0.802, -16.618], [-4.376, 6.103, -16.579], [-8.346, 0.53, -16.566], [-9.692, 3.492, -16.568], [-5.671, 1.853, -16.543], [-7.013, 4.794, -16.536], [-14.324, 2.931, -15.028], [-13.066, 0.011, -15.006], [-2.401, 5.26, -14.932], [-1.036, 2.281, -14.925], [-11.784, 4.302, -14.907], [-10.371, 1.341, -14.889], [-3.634, 1.032, -14.869], [-9.052, -1.607, -14.844], [-6.354, -0.283, -14.835], [-7.686, 2.67, -14.831], [-4.957, 3.984, -14.83], [-11.128, -0.798, -14.025], [-1.607, 0.159, -14.025], [-12.396, 2.149, -14.012], [-0.453, 4.388, -14.014], [-9.739, 3.49, -13.959], [-5.63, 1.866, -13.928], [-4.336, 6.143, -13.926], [-7.019, 4.803, -13.908], [-8.38, 0.528, -13.869], [-2.963, 3.074, -12.697], [-13.658, -2.142, -12.7], [-3.651, 0.605, -11.406], [-9.143, -0.72, -11.278], [-11.568, -2.038, -10.866], [-4.775, 3.92, -10.892], [-1.026, 1.904, -10.774], [-12.455, -0.016, -9.031], [-0.038, 0.061, -8.999], [-8.296, 0.081, -8.946], [-2.01, 3.53, -8.897], [-4.138, -0.078, -8.991], [-6.196, 3.634, -8.85], [-10.514, 3.706, -8.923], [-12.539, 2.382, -8.112], [-8.426, 2.49, -8.097], [-1.985, 5.983, -8.066], [-6.278, -1.156, -8.037], [-10.395, -1.099, -7.983], [-4.083, 2.321, -8.003], [-14.396, -1.195, -7.962], [-14.596, -1.204, -5.5], [-10.426, -1.204, -5.5], [-12.511, 2.408, -5.5], [-6.256, -1.204, -5.5], [-8.341, 2.408, -5.5], [-2.085, 6.019, -5.5], [-4.17, 2.408, -5.5], [-12.511, 0.0, -4.666], [-8.341, 0.0, -4.666], [-10.426, 3.612, -4.666], [-4.17, 0.0, -4.666], [-6.256, 3.612, -4.666], [0.0, 0.0, -4.666], [-2.085, 3.612, -4.666], [-12.511, 0.0, -2.112], [-8.341, 0.0, -2.112], [-10.426, 3.612, -2.112], [-4.17, 0.0, -2.112], [-6.256, 3.612, -2.112], [0.0, 0.0, -2.112], [-2.085, 3.612, -2.112], [-14.596, -1.204, -1.277], [-10.426, -1.204, -1.277], [-12.511, 2.408, -1.277], [-6.256, -1.204, -1.277], [-8.341, 2.408, -1.277], [-2.085, 6.019, -1.277], [-4.17, 2.408, -1.277], [-14.596, -1.204, 1.277], [-10.426, -1.204, 1.277], [-12.511, 2.408, 1.277], [-6.256, -1.204, 1.277], [-8.341, 2.408, 1.277], [-2.085, 6.019, 1.277], [-4.17, 2.408, 1.277], [-12.511, 0.0, 2.112], [-8.341, 0.0, 2.112], [-10.426, 3.612, 2.112], [-4.17, 0.0, 2.112], [-6.256, 3.612, 2.112], [0.0, 0.0, 2.112], [-2.085, 3.612, 2.112], [-12.511, 0.0, 4.666], [-8.341, 0.0, 4.666], [-10.426, 3.612, 4.666], [-4.17, 0.0, 4.666], [-6.256, 3.612, 4.666], [0.0, 0.0, 4.666], [-2.085, 3.612, 4.666], [-14.596, -1.204, 5.5], [-10.426, -1.204, 5.5], [-12.511, 2.408, 5.5], [-6.256, -1.204, 5.5], [-8.341, 2.408, 5.5], [-2.085, 6.019, 5.5], [-4.17, 2.408, 5.5], [-6.272, -1.454, 8.056], [-4.24, 2.326, 8.056], [-8.268, 2.446, 8.057], [-12.492, 2.423, 8.076], [-14.444, -1.083, 8.077], [-2.07, 5.95, 8.076], [-10.478, -1.064, 8.083], [-14.599, -3.5, 8.501], [-8.247, -0.026, 8.521], [-2.063, 3.445, 8.617], [-4.24, -0.114, 8.587], [-10.399, 3.709, 8.572], [-6.224, 3.3, 9.441], [-11.865, 0.454, 9.724], [-10.061, 3.851, 11.327], [-4.594, -0.687, 11.312], [-8.657, 0.914, 11.335], [-3.252, 3.541, 11.302], [-0.387, 4.874, 11.357], [-1.836, 0.597, 11.343], [-13.66, -1.737, 11.414], [-7.342, 5.244, 11.433], [-7.871, 3.038, 12.193], [-2.528, 5.684, 12.231], [-1.175, 2.724, 12.245], [-5.291, 4.352, 12.229], [-3.956, 1.442, 12.252], [-9.39, -1.183, 12.316], [-10.701, 1.734, 12.329], [-6.604, 0.128, 12.292], [-14.364, 3.348, 12.349], [-13.019, 0.384, 12.4], [-11.854, -2.566, 12.575], [-8.584, 0.947, 13.966], [-3.244, 3.55, 13.931], [-1.9, 0.589, 13.944], [-7.267, 5.186, 13.962], [-4.574, -0.704, 13.946], [-0.552, 4.84, 13.985], [-9.843, 3.846, 14.045], [-5.918, 2.239, 14.028], [-13.857, -1.724, 14.07], [-12.516, 2.528, 14.192], [-11.187, -0.379, 14.203], [-2.574, 5.684, 15.363], [-5.234, 4.399, 15.372], [-6.581, 0.07, 15.385], [-3.878, 1.422, 15.369], [-1.271, 2.721, 15.403], [0.033, 6.967, 15.449], [-9.169, -1.201, 15.46], [-7.884, 3.052, 15.448], [-11.844, -2.538, 15.511], [-13.237, 0.377, 15.512], [-10.478, 1.788, 15.518], [-5.886, 2.223, 16.681], [-4.564, -0.704, 16.653], [-3.253, 3.554, 16.655], [-8.52, 0.918, 16.715], [-7.216, 5.172, 16.698], [-11.181, -0.372, 16.786], [-9.842, 3.916, 16.749], [-13.875, -1.748, 16.738], [-12.532, 2.543, 16.781], [-1.926, 0.586, 16.682], [-0.618, 4.85, 16.705], [-7.874, 3.047, 18.152], [-6.552, 0.089, 18.128], [-5.235, 4.364, 18.112], [-10.521, 1.755, 18.184], [-9.198, -1.203, 18.169], [-13.196, 0.413, 18.174], [-11.855, -2.527, 18.184], [-1.26, 2.716, 18.122], [0.072, 6.975, 18.151], [-3.909, 1.411, 18.11], [-2.594, 5.677, 18.108], [-5.891, 2.23, 19.85], [-4.577, -0.722, 19.834], [-3.253, 3.538, 19.824], [-8.534, 0.929, 19.885], [-7.218, 5.191, 19.864], [-11.194, -0.383, 19.896], [-9.856, 3.886, 19.896], [-13.855, -1.717, 19.865], [-12.522, 2.558, 19.887], [-1.923, 0.575, 19.835], [-0.604, 4.851, 19.85], [-7.869, 3.064, 21.329], [-6.566, 0.097, 21.3], [-5.246, 4.37, 21.273], [-10.513, 1.759, 21.334], [-9.201, -1.191, 21.335], [-13.194, 0.433, 21.303], [-11.835, -2.522, 21.323], [-1.257, 2.704, 21.254], [0.085, 6.991, 21.279], [-3.905, 1.398, 21.264], [-2.612, 5.658, 21.26]]}, "structure_relaxed_in_r2scan": {"lattice_angstrom": [[0.0, 7.223, 0.0], [-14.596, -3.612, 0.0], [-2.182, 1.215, 40.653]], "species": ["Cu", "Cu", "Cu", "Cu", "Cu", "Cu", "Cu", "Cu", "Cu", "Cu", "Cu", "Ti", "Ti", "Ti", "Ti", "Ti", "Ti", "Ti", "Ti", "Ti", "Ti", "Ti", "Ti", "Ti", "Ti", "Ti", "Ti", "Ti", "Ti", "Ti", "Ti", "Ti", "Ti", "S", "S", "S", "S", "S", "S", "S", "S", "S", "Cd", "Cd", "Cd", "Cd", "Cd", "Cd", "Cd", "S", "S", "S", "S", "S", "S", "S", "Cd", "Cd", "Cd", "Cd", "Cd", "Cd", "Cd", "S", "S", "S", "S", "S", "S", "S", "Cd", "Cd", "Cd", "Cd", "Cd", "Cd", "Cd", "S", "S", "S", "S", "S", "S", "S", "Cd", "Cd", "Cd", "Cd", "Cd", "Cd", "Cd", "S", "S", "S", "S", "S", "S", "S", "Cd", "Cd", "Cd", "Cd", "Cd", "Cd", "Cd", "S", "S", "S", "S", "S", "S", "S", "Cd", "Cd", "Cd", "Cd", "Cd", "Cd", "Cd", "S", "S", "S", "S", "S", "S", "S", "Cd", "Cd", "Cd", "Cd", "Cd", "Cd", "Cd", "S", "S", "S", "S", "S", "S", "S", "S", "Ti", "Ti", "Ti", "Ti", "Ti", "Ti", "Ti", "Ti", "Ti", "Ti", "Ti", "Ti", "Ti", "Ti", "Ti", "Ti", "Ti", "Ti", "Ti", "Ti", "Ti", "Ti", "Cu", "Cu", "Cu", "Cu", "Cu", "Cu", "Cu", "Cu", "Cu", "Cu", "Cu", "Cu", "Cu", "Cu", "Cu", "Cu", "Cu", "Cu", "Cu", "Cu", "Cu", "Cu", "Ti", "Ti", "Ti", "Ti", "Ti", "Ti", "Ti", "Ti", "Ti", "Ti", "Ti", "Ti", "Ti", "Ti", "Ti", "Ti", "Ti", "Ti", "Ti", "Ti", "Ti", "Ti", "Cu", "Cu", "Cu", "Cu", "Cu", "Cu", "Cu", "Cu", "Cu", "Cu", "Cu"], "cartesian_positions_angstrom": [[-1.071, 2.305, -18.114], [-14.34, 2.939, -18.078], [-13.007, 0.04, -18.071], [-11.659, 4.289, -18.057], [-2.399, 5.289, -18.07], [-3.719, 0.985, -18.059], [-5.044, 3.985, -18.036], [-10.324, 1.353, -18.019], [-8.994, -1.603, -17.999], [-6.358, -0.291, -18.003], [-7.684, 2.679, -17.989], [-13.689, -2.116, -16.768], [-3.036, 3.12, -16.736], [-0.425, 4.428, -16.674], [-12.33, 2.154, -16.666], [-1.72, 0.186, -16.664], [-11.015, -0.802, -16.642], [-4.368, 6.111, -16.622], [-8.341, 0.536, -16.611], [-9.697, 3.502, -16.594], [-5.675, 1.857, -16.59], [-7.002, 4.797, -16.574], [-14.32, 2.954, -15.05], [-13.053, 0.008, -15.017], [-2.391, 5.248, -14.946], [-1.042, 2.302, -14.941], [-11.783, 4.307, -14.912], [-10.363, 1.344, -14.909], [-3.643, 1.025, -14.891], [-9.031, -1.601, -14.835], [-6.343, -0.284, -14.872], [-7.688, 2.677, -14.864], [-4.936, 3.978, -14.878], [-11.112, -0.791, -14.038], [-1.608, 0.186, -14.029], [-12.398, 2.162, -14.003], [-0.434, 4.389, -14.012], [-9.737, 3.494, -13.959], [-5.621, 1.875, -13.958], [-4.322, 6.127, -13.925], [-6.992, 4.799, -13.917], [-8.36, 0.538, -13.871], [-2.948, 3.051, -12.731], [-13.662, -2.125, -12.7], [-3.738, 0.676, -11.356], [-9.153, -0.838, -11.307], [-11.53, -2.341, -10.972], [-4.739, 3.967, -10.909], [-1.017, 2.011, -10.808], [-12.476, 0.013, -9.037], [-0.036, 0.076, -9.011], [-8.32, 0.054, -8.934], [-2.024, 3.549, -8.858], [-4.153, -0.075, -8.916], [-6.204, 3.628, -8.865], [-10.503, 3.69, -8.866], [-12.57, 2.377, -8.12], [-8.403, 2.459, -8.114], [-1.984, 6.004, -8.084], [-6.301, -1.176, -8.047], [-10.439, -1.086, -8.015], [-4.1, 2.34, -8.012], [-14.403, -1.187, -7.981], [-14.596, -1.204, -5.5], [-10.426, -1.204, -5.5], [-12.511, 2.408, -5.5], [-6.256, -1.204, -5.5], [-8.341, 2.408, -5.5], [-2.085, 6.019, -5.5], [-4.17, 2.408, -5.5], [-12.511, 0.0, -4.666], [-8.341, 0.0, -4.666], [-10.426, 3.612, -4.666], [-4.17, 0.0, -4.666], [-6.256, 3.612, -4.666], [0.0, 0.0, -4.666], [-2.085, 3.612, -4.666], [-12.511, 0.0, -2.112], [-8.341, 0.0, -2.112], [-10.426, 3.612, -2.112], [-4.17, 0.0, -2.112], [-6.256, 3.612, -2.112], [0.0, 0.0, -2.112], [-2.085, 3.612, -2.112], [-14.596, -1.204, -1.277], [-10.426, -1.204, -1.277], [-12.511, 2.408, -1.277], [-6.256, -1.204, -1.277], [-8.341, 2.408, -1.277], [-2.085, 6.019, -1.277], [-4.17, 2.408, -1.277], [-14.596, -1.204, 1.277], [-10.426, -1.204, 1.277], [-12.511, 2.408, 1.277], [-6.256, -1.204, 1.277], [-8.341, 2.408, 1.277], [-2.085, 6.019, 1.277], [-4.17, 2.408, 1.277], [-12.511, 0.0, 2.112], [-8.341, 0.0, 2.112], [-10.426, 3.612, 2.112], [-4.17, 0.0, 2.112], [-6.256, 3.612, 2.112], [0.0, 0.0, 2.112], [-2.085, 3.612, 2.112], [-12.511, 0.0, 4.666], [-8.341, 0.0, 4.666], [-10.426, 3.612, 4.666], [-4.17, 0.0, 4.666], [-6.256, 3.612, 4.666], [0.0, 0.0, 4.666], [-2.085, 3.612, 4.666], [-14.596, -1.204, 5.5], [-10.426, -1.204, 5.5], [-12.511, 2.408, 5.5], [-6.256, -1.204, 5.5], [-8.341, 2.408, 5.5], [-2.085, 6.019, 5.5], [-4.17, 2.408, 5.5], [-6.293, -1.442, 8.042], [-4.247, 2.323, 8.039], [-8.283, 2.459, 8.04], [-12.508, 2.448, 8.051], [-14.458, -1.063, 8.065], [-2.071, 5.961, 8.063], [-10.488, -1.054, 8.066], [-14.599, -3.48, 8.526], [-8.268, -0.01, 8.526], [-2.083, 3.462, 8.612], [-4.253, -0.121, 8.582], [-10.416, 3.721, 8.579], [-6.236, 3.272, 9.471], [-11.894, 0.472, 9.743], [-10.062, 3.848, 11.273], [-4.601, -0.668, 11.265], [-8.639, 0.904, 11.29], [-3.243, 3.522, 11.253], [-0.382, 4.874, 11.341], [-1.825, 0.588, 11.325], [-13.649, -1.758, 11.389], [-7.339, 5.249, 11.423], [-7.857, 3.035, 12.179], [-2.526, 5.671, 12.227], [-1.164, 2.717, 12.258], [-5.288, 4.334, 12.189], [-3.947, 1.43, 12.266], [-9.39, -1.186, 12.321], [-10.702, 1.703, 12.333], [-6.597, 0.139, 12.307], [-14.362, 3.335, 12.366], [-13.001, 0.386, 12.382], [-11.84, -2.574, 12.559], [-8.583, 0.954, 13.993], [-3.234, 3.539, 13.944], [-1.896, 0.578, 13.959], [-7.259, 5.198, 13.981], [-4.563, -0.728, 13.967], [-0.566, 4.837, 14.004], [-9.836, 3.824, 14.058], [-5.914, 2.255, 14.056], [-13.846, -1.721, 14.067], [-12.502, 2.516, 14.197], [-11.186, -0.386, 14.202], [-2.578, 5.671, 15.372], [-5.225, 4.393, 15.385], [-6.566, 0.082, 15.387], [-3.885, 1.407, 15.375], [-1.267, 2.709, 15.402], [0.044, 6.968, 15.443], [-9.178, -1.216, 15.464], [-7.872, 3.064, 15.465], [-11.843, -2.55, 15.497], [-13.231, 0.376, 15.509], [-10.492, 1.772, 15.535], [-5.88, 2.223, 16.703], [-4.566, -0.713, 16.672], [-3.249, 3.541, 16.67], [-8.521, 0.915, 16.724], [-7.206, 5.188, 16.708], [-11.19, -0.39, 16.802], [-9.858, 3.9, 16.76], [-13.861, -1.744, 16.745], [-12.537, 2.54, 16.8], [-1.922, 0.576, 16.692], [-0.605, 4.849, 16.716], [-7.877, 3.05, 18.175], [-6.55, 0.094, 18.152], [-5.231, 4.366, 18.137], [-10.521, 1.75, 18.214], [-9.195, -1.208, 18.19], [-13.195, 0.409, 18.195], [-11.856, -2.533, 18.201], [-1.254, 2.71, 18.144], [0.071, 6.979, 18.172], [-3.904, 1.41, 18.131], [-2.587, 5.673, 18.13], [-5.89, 2.228, 19.866], [-4.569, -0.721, 19.852], [-3.245, 3.535, 19.834], [-8.531, 0.924, 19.894], [-7.216, 5.188, 19.874], [-11.191, -0.394, 19.915], [-9.857, 3.884, 19.909], [-13.854, -1.722, 19.88], [-12.527, 2.556, 19.906], [-1.921, 0.571, 19.85], [-0.599, 4.85, 19.862], [-7.876, 3.061, 21.348], [-6.559, 0.09, 21.318], [-5.238, 4.365, 21.281], [-10.521, 1.748, 21.35], [-9.201, -1.199, 21.35], [-13.19, 0.422, 21.33], [-11.848, -2.53, 21.347], [-1.25, 2.704, 21.267], [0.079, 6.986, 21.306], [-3.903, 1.402, 21.29], [-2.598, 5.655, 21.285]]}}, {"contact_face": "(001)", "contact_strains_percent": [-1.2, -4.9], "area_angstrom2": 90.4, "formula": "Cd42Cu40S52Ti60", "electron_barrier_eV": -0.22, "hole_barrier_eV": 2.38, "interface_energy_J_per_m2": -1.31, "rough_electron_barrier_at_the_opposite_face_eV": 0.38, "k_mesh": [4, 4, 1], "largest_force_eV_per_angstrom": 0.118, "relaxation_settled": true, "thickest_mixed_layer_angstrom": 0.0, "contact_atoms": 100, "contact_atoms_over_3.6_angstrom_from_the_semiconductors": 66, "structure_from_the_learned_potential": {"lattice_angstrom": [[-8.341, 0.0, 0.0], [2.085, -10.835, 0.0], [4.176, -2.482, 41.6]], "species": ["Cu", "Cu", "Cu", "Cu", "Cu", "Cu", "Cu", "Cu", "Cu", "Cu", "Ti", "Ti", "Ti", "Ti", "Ti", "Ti", "Ti", "Ti", "Ti", "Ti", "Ti", "Ti", "Ti", "Ti", "Ti", "Ti", "Ti", "Ti", "Ti", "Ti", "S", "S", "S", "S", "S", "S", "S", "S", "Cd", "Cd", "Cd", "Cd", "Cd", "Cd", "S", "S", "S", "S", "S", "S", "Cd", "Cd", "Cd", "Cd", "Cd", "Cd", "S", "S", "S", "S", "S", "S", "Cd", "Cd", "Cd", "Cd", "Cd", "Cd", "S", "S", "S", "S", "S", "S", "Cd", "Cd", "Cd", "Cd", "Cd", "Cd", "S", "S", "S", "S", "S", "S", "Cd", "Cd", "Cd", "Cd", "Cd", "Cd", "S", "S", "S", "S", "S", "S", "Cd", "Cd", "Cd", "Cd", "Cd", "Cd", "S", "S", "S", "S", "S", "S", "Cd", "Cd", "Cd", "Cd", "Cd", "Cd", "S", "S", "S", "S", "S", "S", "S", "S", "Ti", "Ti", "Ti", "Ti", "Ti", "Ti", "Ti", "Ti", "Ti", "Ti", "Ti", "Ti", "Ti", "Ti", "Ti", "Ti", "Ti", "Ti", "Ti", "Ti", "Cu", "Cu", "Cu", "Cu", "Cu", "Cu", "Cu", "Cu", "Cu", "Cu", "Cu", "Cu", "Cu", "Cu", "Cu", "Cu", "Cu", "Cu", "Cu", "Cu", "Ti", "Ti", "Ti", "Ti", "Ti", "Ti", "Ti", "Ti", "Ti", "Ti", "Ti", "Ti", "Ti", "Ti", "Ti", "Ti", "Ti", "Ti", "Ti", "Ti", "Cu", "Cu", "Cu", "Cu", "Cu", "Cu", "Cu", "Cu", "Cu", "Cu"], "cartesian_positions_angstrom": [[-4.17, -0.332, -18.349], [-6.314, -2.624, -18.318], [-2.025, -2.61, -18.324], [-4.155, -9.082, -18.29], [-0.011, -9.025, -18.292], [-2.081, -6.866, -18.24], [-8.338, -0.449, -18.296], [0.0, -4.682, -18.272], [-4.17, -4.803, -18.237], [-6.254, -6.881, -18.239], [-2.075, -9.05, -16.794], [-4.166, -2.576, -16.922], [-2.097, -0.431, -16.88], [-6.241, -0.446, -16.877], [-6.263, -9.067, -16.818], [-4.161, -6.941, -16.729], [-0.004, -6.859, -16.724], [-6.287, -4.702, -16.707], [-2.053, -4.7, -16.704], [-0.005, -2.594, -16.676], [-8.35, -0.409, -15.174], [-4.158, -0.435, -15.132], [-4.167, -4.743, -15.074], [-0.005, -9.149, -15.055], [-4.166, -9.192, -15.052], [-6.264, -6.924, -14.964], [-2.072, -6.92, -14.911], [-6.078, -2.431, -14.896], [-2.269, -2.434, -14.884], [-0.004, -4.669, -14.814], [-6.271, -9.262, -13.942], [-6.181, -4.649, -13.922], [-0.001, -2.377, -13.948], [-4.175, -6.989, -13.977], [-2.165, -4.653, -13.874], [0.017, -6.929, -13.843], [-2.077, -9.225, -13.924], [-4.217, -1.898, -13.196], [-4.992, 0.036, -11.506], [-2.894, -4.579, -11.196], [1.06, -7.206, -11.273], [-4.432, -6.964, -11.207], [-5.386, -9.663, -11.171], [-5.888, -4.54, -11.179], [-2.089, -3.609, -8.972], [-4.152, -0.048, -9.023], [-6.288, -10.775, -9.0], [-0.055, -7.212, -8.956], [-6.294, -3.554, -8.897], [-4.152, -7.233, -8.669], [-2.079, -1.196, -8.078], [-6.288, -1.098, -8.056], [-0.028, -4.817, -8.042], [-2.058, -8.529, -8.046], [-4.185, -4.747, -7.991], [-6.331, -8.416, -7.997], [-6.256, -8.427, -5.5], [0.0, -4.816, -5.5], [-2.085, -8.427, -5.5], [-4.17, -4.816, -5.5], [-6.256, -1.204, -5.5], [-2.085, -1.204, -5.5], [-4.17, -7.223, -4.666], [-6.256, -3.612, -4.666], [0.0, -7.223, -4.666], [-2.085, -3.612, -4.666], [-2.085, -10.835, -4.666], [0.0, 0.0, -4.666], [-4.17, -7.223, -2.112], [-6.256, -3.612, -2.112], [0.0, -7.223, -2.112], [-2.085, -3.612, -2.112], [-2.085, -10.835, -2.112], [0.0, 0.0, -2.112], [-6.256, -8.427, -1.277], [0.0, -4.816, -1.277], [-2.085, -8.427, -1.277], [-4.17, -4.816, -1.277], [-6.256, -1.204, -1.277], [-2.085, -1.204, -1.277], [-6.256, -8.427, 1.277], [0.0, -4.816, 1.277], [-2.085, -8.427, 1.277], [-4.17, -4.816, 1.277], [-6.256, -1.204, 1.277], [-2.085, -1.204, 1.277], [-4.17, -7.223, 2.112], [-6.256, -3.612, 2.112], [0.0, -7.223, 2.112], [-2.085, -3.612, 2.112], [-2.085, -10.835, 2.112], [0.0, 0.0, 2.112], [-4.17, -7.223, 4.666], [-6.256, -3.612, 4.666], [0.0, -7.223, 4.666], [-2.085, -3.612, 4.666], [-2.085, -10.835, 4.666], [0.0, 0.0, 4.666], [-6.256, -8.427, 5.5], [0.0, -4.816, 5.5], [-2.085, -8.427, 5.5], [-4.17, -4.816, 5.5], [-6.256, -1.204, 5.5], [-2.085, -1.204, 5.5], [-2.032, -1.216, 8.09], [-6.307, -1.243, 8.096], [-4.151, -4.848, 8.074], [-0.018, -4.796, 8.104], [-6.255, -8.318, 8.005], [-2.078, -8.562, 8.1], [-6.249, -10.736, 8.75], [-6.222, -3.654, 8.9], [-2.12, -3.607, 8.916], [-4.174, -0.18, 8.95], [-0.051, -7.224, 8.786], [-4.116, -7.26, 8.821], [-4.158, -2.269, 10.916], [-6.195, -4.967, 11.484], [-2.132, -4.967, 11.494], [-4.168, -7.305, 11.488], [0.011, -7.26, 11.46], [0.006, -2.694, 11.594], [-6.255, -9.768, 11.179], [-2.073, -9.543, 11.62], [0.012, -5.0, 12.472], [-6.247, -7.294, 12.514], [-2.079, -7.255, 12.523], [-6.078, -2.744, 12.541], [-2.247, -2.745, 12.547], [-4.169, -5.051, 12.621], [-4.259, -9.521, 12.618], [0.105, -9.496, 12.623], [-4.157, -0.755, 12.773], [0.004, -0.676, 12.789], [0.024, -7.214, 14.321], [-2.069, -5.037, 14.283], [-6.26, -5.05, 14.274], [0.007, -2.9, 14.302], [-4.182, -7.258, 14.338], [-2.075, -9.366, 14.341], [-6.254, -9.374, 14.57], [-6.245, -0.742, 14.499], [-2.081, -0.734, 14.506], [-4.164, -2.895, 14.558], [-2.078, -7.199, 15.818], [-6.246, -7.149, 15.884], [0.013, -5.024, 15.838], [-0.044, -9.356, 15.926], [-4.17, -5.123, 15.854], [-4.113, -9.392, 15.926], [0.009, -0.79, 15.937], [-2.016, -2.948, 15.924], [-6.309, -2.95, 15.914], [-2.078, -11.454, 15.952], [-4.167, -2.87, 17.2], [-2.08, -9.315, 17.241], [-4.167, -11.585, 17.238], [0.013, -2.898, 17.256], [-2.075, -5.092, 17.176], [-4.148, -7.242, 17.192], [-6.247, -9.384, 17.207], [0.012, -11.569, 17.238], [-6.25, -5.053, 17.203], [-0.006, -7.191, 17.165], [-2.079, -11.539, 18.731], [-2.073, -7.217, 18.724], [-4.165, -9.391, 18.731], [2.093, -11.548, 18.741], [-2.084, -2.901, 18.72], [-4.161, -5.061, 18.7], [-6.253, -7.225, 18.705], [0.009, -9.38, 18.724], [-6.241, -2.89, 18.734], [0.005, -5.066, 18.71], [-4.163, -2.886, 20.481], [-2.078, -9.387, 20.515], [-4.159, -11.544, 20.509], [0.005, -2.888, 20.487], [-2.072, -5.068, 20.485], [-4.168, -7.217, 20.495], [-6.25, -9.371, 20.5], [0.002, -11.56, 20.495], [-6.256, -5.064, 20.482], [0.009, -7.224, 20.512], [-2.074, -11.559, 22.025], [-2.074, -7.245, 22.02], [-4.165, -9.345, 22.039], [2.089, -11.497, 21.99], [-2.088, -2.913, 21.978], [-4.162, -5.04, 21.96], [-6.256, -7.234, 22.026], [0.012, -9.407, 22.029], [-6.238, -2.888, 21.981], [0.007, -5.056, 22.017]]}, "structure_relaxed_in_r2scan": {"lattice_angstrom": [[-8.341, 0.0, 0.0], [2.085, -10.835, 0.0], [4.147, -2.478, 41.692]], "species": ["Cu", "Cu", "Cu", "Cu", "Cu", "Cu", "Cu", "Cu", "Cu", "Cu", "Ti", "Ti", "Ti", "Ti", "Ti", "Ti", "Ti", "Ti", "Ti", "Ti", "Ti", "Ti", "Ti", "Ti", "Ti", "Ti", "Ti", "Ti", "Ti", "Ti", "S", "S", "S", "S", "S", "S", "S", "S", "Cd", "Cd", "Cd", "Cd", "Cd", "Cd", "S", "S", "S", "S", "S", "S", "Cd", "Cd", "Cd", "Cd", "Cd", "Cd", "S", "S", "S", "S", "S", "S", "Cd", "Cd", "Cd", "Cd", "Cd", "Cd", "S", "S", "S", "S", "S", "S", "Cd", "Cd", "Cd", "Cd", "Cd", "Cd", "S", "S", "S", "S", "S", "S", "Cd", "Cd", "Cd", "Cd", "Cd", "Cd", "S", "S", "S", "S", "S", "S", "Cd", "Cd", "Cd", "Cd", "Cd", "Cd", "S", "S", "S", "S", "S", "S", "Cd", "Cd", "Cd", "Cd", "Cd", "Cd", "S", "S", "S", "S", "S", "S", "S", "S", "Ti", "Ti", "Ti", "Ti", "Ti", "Ti", "Ti", "Ti", "Ti", "Ti", "Ti", "Ti", "Ti", "Ti", "Ti", "Ti", "Ti", "Ti", "Ti", "Ti", "Cu", "Cu", "Cu", "Cu", "Cu", "Cu", "Cu", "Cu", "Cu", "Cu", "Cu", "Cu", "Cu", "Cu", "Cu", "Cu", "Cu", "Cu", "Cu", "Cu", "Ti", "Ti", "Ti", "Ti", "Ti", "Ti", "Ti", "Ti", "Ti", "Ti", "Ti", "Ti", "Ti", "Ti", "Ti", "Ti", "Ti", "Ti", "Ti", "Ti", "Cu", "Cu", "Cu", "Cu", "Cu", "Cu", "Cu", "Cu", "Cu", "Cu"], "cartesian_positions_angstrom": [[-4.14, -0.395, -18.406], [-6.26, -2.608, -18.36], [-2.019, -2.603, -18.37], [-4.158, -9.072, -18.345], [0.045, -9.064, -18.356], [-2.069, -6.862, -18.33], [-8.312, -0.412, -18.336], [0.033, -4.724, -18.352], [-4.142, -4.811, -18.282], [-6.212, -6.88, -18.299], [-2.047, -9.068, -16.937], [-4.128, -2.577, -16.969], [-2.067, -0.424, -16.946], [-6.213, -0.431, -16.951], [-6.235, -9.06, -16.836], [-4.123, -6.938, -16.793], [0.017, -6.895, -16.861], [-6.264, -4.714, -16.783], [-2.011, -4.72, -16.796], [0.02, -2.606, -16.766], [-8.318, -0.414, -15.234], [-4.13, -0.421, -15.205], [-4.127, -4.724, -15.108], [-0.033, -9.151, -15.102], [-4.08, -9.206, -15.084], [-6.267, -6.928, -14.982], [-2.012, -6.953, -14.966], [-6.041, -2.427, -14.983], [-2.234, -2.436, -14.964], [0.013, -4.693, -14.887], [-6.243, -9.257, -14.058], [-6.162, -4.653, -14.011], [0.035, -2.387, -14.028], [-4.139, -6.991, -14.041], [-2.125, -4.653, -13.9], [0.034, -6.933, -13.759], [-2.028, -9.305, -13.76], [-4.184, -1.981, -13.274], [-5.132, -0.151, -11.589], [-2.952, -4.583, -11.236], [1.072, -7.217, -11.242], [-4.442, -6.972, -11.24], [-5.421, -9.681, -11.211], [-6.089, -4.586, -11.168], [-2.079, -3.597, -8.994], [-4.175, -0.027, -9.039], [-6.307, -10.788, -8.959], [-0.076, -7.22, -8.922], [-6.271, -3.527, -8.83], [-4.192, -7.215, -8.654], [-2.119, -1.181, -8.101], [-6.285, -1.07, -8.069], [-0.015, -4.808, -8.066], [-2.101, -8.524, -8.071], [-4.159, -4.735, -8.01], [-6.353, -8.429, -8.013], [-6.256, -8.427, -5.5], [0.0, -4.816, -5.5], [-2.085, -8.427, -5.5], [-4.17, -4.816, -5.5], [-6.256, -1.204, -5.5], [-2.085, -1.204, -5.5], [-4.17, -7.223, -4.666], [-6.256, -3.612, -4.666], [0.0, -7.223, -4.666], [-2.085, -3.612, -4.666], [-2.085, -10.835, -4.666], [0.0, 0.0, -4.666], [-4.17, -7.223, -2.112], [-6.256, -3.612, -2.112], [0.0, -7.223, -2.112], [-2.085, -3.612, -2.112], [-2.085, -10.835, -2.112], [0.0, 0.0, -2.112], [-6.256, -8.427, -1.277], [0.0, -4.816, -1.277], [-2.085, -8.427, -1.277], [-4.17, -4.816, -1.277], [-6.256, -1.204, -1.277], [-2.085, -1.204, -1.277], [-6.256, -8.427, 1.277], [0.0, -4.816, 1.277], [-2.085, -8.427, 1.277], [-4.17, -4.816, 1.277], [-6.256, -1.204, 1.277], [-2.085, -1.204, 1.277], [-4.17, -7.223, 2.112], [-6.256, -3.612, 2.112], [0.0, -7.223, 2.112], [-2.085, -3.612, 2.112], [-2.085, -10.835, 2.112], [0.0, 0.0, 2.112], [-4.17, -7.223, 4.666], [-6.256, -3.612, 4.666], [0.0, -7.223, 4.666], [-2.085, -3.612, 4.666], [-2.085, -10.835, 4.666], [0.0, 0.0, 4.666], [-6.256, -8.427, 5.5], [0.0, -4.816, 5.5], [-2.085, -8.427, 5.5], [-4.17, -4.816, 5.5], [-6.256, -1.204, 5.5], [-2.085, -1.204, 5.5], [-2.031, -1.205, 8.06], [-6.297, -1.25, 8.07], [-4.14, -4.845, 8.038], [-0.056, -4.78, 8.093], [-6.269, -8.33, 7.991], [-2.071, -8.584, 8.086], [-6.239, -10.763, 8.761], [-6.224, -3.668, 8.9], [-2.153, -3.578, 8.966], [-4.17, -0.195, 9.028], [-0.056, -7.214, 8.78], [-4.117, -7.264, 8.778], [-4.128, -2.185, 10.876], [-6.164, -4.906, 11.323], [-2.156, -4.966, 11.509], [-4.2, -7.332, 11.38], [0.042, -7.27, 11.439], [-0.002, -2.676, 11.627], [-6.258, -9.841, 11.168], [-2.068, -9.57, 11.651], [0.058, -4.995, 12.446], [-6.221, -7.252, 12.602], [-2.108, -7.248, 12.499], [-6.07, -2.747, 12.567], [-2.256, -2.739, 12.591], [-4.217, -5.044, 12.677], [-4.278, -9.504, 12.639], [0.126, -9.502, 12.65], [-4.154, -0.763, 12.848], [0.002, -0.692, 12.858], [0.003, -7.204, 14.384], [-2.05, -5.049, 14.343], [-6.282, -5.039, 14.454], [0.017, -2.94, 14.344], [-4.164, -7.233, 14.467], [-2.078, -9.349, 14.382], [-6.249, -9.368, 14.581], [-6.246, -0.728, 14.551], [-2.078, -0.726, 14.568], [-4.169, -2.911, 14.563], [-2.064, -7.191, 15.909], [-6.269, -7.175, 15.94], [-0.014, -5.078, 15.933], [-0.032, -9.344, 15.948], [-4.147, -5.1, 15.91], [-4.127, -9.379, 15.964], [0.014, -0.79, 15.959], [-2.037, -2.931, 15.944], [-6.286, -2.89, 15.969], [-2.082, -11.497, 15.966], [-4.159, -2.875, 17.252], [-2.078, -9.36, 17.252], [-4.164, -11.542, 17.284], [0.006, -2.915, 17.251], [-2.088, -5.061, 17.236], [-4.164, -7.228, 17.24], [-6.251, -9.406, 17.253], [0.01, -11.55, 17.271], [-6.242, -5.043, 17.237], [0.001, -7.224, 17.245], [-2.076, -11.539, 18.77], [-2.083, -7.223, 18.761], [-4.162, -9.384, 18.778], [2.09, -11.555, 18.772], [-2.076, -2.885, 18.76], [-4.166, -5.053, 18.751], [-6.247, -7.225, 18.758], [0.003, -9.389, 18.774], [-6.251, -2.881, 18.76], [0.008, -5.062, 18.755], [-4.164, -2.883, 20.516], [-2.078, -9.382, 20.546], [-4.164, -11.553, 20.533], [0.006, -2.893, 20.521], [-2.081, -5.057, 20.518], [-4.165, -7.21, 20.536], [-6.25, -9.381, 20.538], [0.007, -11.559, 20.532], [-6.247, -5.053, 20.517], [0.006, -7.225, 20.53], [-2.076, -11.548, 22.048], [-2.059, -7.226, 22.062], [-4.161, -9.382, 22.063], [2.088, -11.532, 22.035], [-2.089, -2.895, 22.013], [-4.16, -5.028, 22.037], [-6.266, -7.216, 22.057], [0.003, -9.404, 22.056], [-6.238, -2.89, 22.012], [0.004, -5.082, 22.03]]}}], "notes_on_the_results": {"notes": ["in cells 1 and 2 the two interfaces together are rich in the semiconductor's anions, as the search could choose among a face's endings and add atoms; a real contact with fewer to draw on could have another barrier", "at electron barriers under 0.18 eV the Fermi level is inside r²SCAN's own conduction band, whose electrons may hold the barrier up", "a negative interface energy may mean that the two crystals gain by reacting, or may come from where a free chemical potential was put in its range. The barrier is that of the arrangements found, and another search could give a different one", "the search could add or remove atoms at the chemical potentials given, as if from a reservoir, and the interface energy includes what that gained; had the two crystals been their only source, with pure elements left over, the same cells would give −0.34 J/m², or less if those elements reacted in turn", "the calculated gap is 0.2 to 0.4 eV narrower than the measured one"]}, "run_times": ["structure search with the learned potential PET-MAD, 3 runs (181 to 218 atoms): 645 to 1,449 s each on 16 vCPUs (AMD EPYC, Intel Xeon).", "r²SCAN relaxation in our DFT code (218 atoms): 212 s on 60 vCPUs (AMD EPYC).", "r²SCAN single point in our DFT code (218 atoms): 1,390 s on 60 vCPUs (Intel Xeon).", "r²SCAN relaxation in our DFT code (194 atoms): 774 s on 16 vCPUs (AMD EPYC).", "r²SCAN single point in our DFT code (194 atoms): 482 s on 60 vCPUs (Intel Xeon)."]}